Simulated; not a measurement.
{"formula": "AgHfGe2O7", "space_group": "C2", "property": "band gap", "method": {"name": "HSE06, without phonons or spin–orbit coupling, but for the values that name the coupling", "program": "our DFT code", "known_error": "We have no test on such magnets, and in our tests on 44 magnetic insulators of 3d metals HSE06 missed the measured gap by 0.7 eV on average."}, "notes": ["Whether the gap is direct is judged in the zone of the magnetic cell, which is twice as large as the crystal's primitive cell and folds its bands.", "That is with the moments along c, and is only an estimate, since a magnet's band edges may be other states in the two methods.", "The remaining notes are on the crystal's structure and ground state.", "r²SCAN can choose the wrong magnetic order, or give one to a crystal that really has none."], "values": {"band_gap_eV": 2.08, "gap_type": "indirect", "least_direct_gap_eV": 2.21, "band_gap_with_spin_orbit_eV": 2.04, "sizes_of_the_largest_moments_within_atomic_spheres_μB": {"Ag": 0.54}}, "structure": {"cell": {"a": 6.938, "b": 8.704, "c": 4.951, "beta": 103.75}, "sites": [["Ag", "2a", 0, 0, 0], ["Hf", "2a", 0, 0.6175, 0], ["Ge", "4c", 0.2094, 0.2885, 0.4142], ["O", "2b", 0, 0.2089, 0.5], ["O", "4c", 0.107, 0.8026, 0.2749], ["O", "4c", 0.164, 0.4654, 0.2548], ["O", "4c", 0.2449, 0.6479, 0.8193]], "relaxed_in": "r²SCAN", "starting_structure": "a calculated one from the Open Quantum Materials Database"}, "ground_state": {"method": "r²SCAN", "program": "our DFT code", "energy_above_hull_meV_per_atom": 65, "band_gap_eV": 0.73, "band_gap_with_spin_orbit_eV": 0.7, "magnetic_order": "antiferromagnetic"}, "repeats": [{"of": "relaxation and ground state", "report": ["VASP relaxed AgHfGe₂O₇ again in r²SCAN, from our DFT code's structure but with its own starting spins, with VASP's own PAW files and energies of the elements. Our DFT code's values are in brackets.", "It has space group C2, with a = 6.934 Å (6.938 Å), b = 8.707 Å (8.704 Å), c = 4.958 Å (4.951 Å), β = 103.73° (103.75°), and no atom shifted by more than 0.008 Å within the cell.", "Formation energy: −1.998 eV per atom (−2.002).", "Volume: 13.22 Å³ per atom (13.20).", "Gap in HSE06: 1.62 eV (2.08).", "Gap in r²SCAN: 0.35 eV (0.73).", "Net moment: 1.00 μB per formula unit (0.00).", "Largest site moment: 0.48 μB (0.47).", "Magnetism: undecided, since the lowest states are too close to rank with confidence. One has opposed spins and no net moment, and the results here are for another, which is ferromagnetic, with a net moment of 1.00 μB per formula unit (μ₀M = 0.080 T). The moments within atomic spheres, whose radii are about 0.4 of each atom's shortest bond and so grow with it, are Ag 0.48, O2 0.11, O4 0.11 μB.", "No state is clearly lower than this one, of those found from seven collinear starts. On the structure relaxed from parallel spins, rougher runs with fewer k-points give the states these energies in meV per Ag, by the share of Ag–Ag pairs that are opposed: all at 4.96 Å and none at 5.57 Å, −16.0; none at 4.96 Å and all at 5.57 Å, −7.7; all at 4.96 Å and half at 5.57 Å, −7.4; none at 4.96 Å and half at 5.57 Å, −6.1; parallel, 0. With the full k-points, and relaxed only where that promised a gain, the best other state lies 4.4 meV per Ag lower. That is within these runs' error, and here parallel spins are shown. The gap depends on the order: in r²SCAN and on the same k-points, the other state, with opposed spins and no net moment, has a gap that is 0.34 eV wider. The list leaves out further states, from −5.1 up.", "The rougher runs and the final ones disagree by far more than their k-points explain, so they probably reached different fillings of the orbitals. So the differences from parallel spins in the list aren't couplings of the spins and aren't counted as such, and the order is in doubt."], "run_times": {"this_calculation": ["The learned potential PET-OMat, finite-difference Hessian to precondition DFT's relaxation (11 atoms): 9 s on 4 vCPUs (Intel Xeon)."]}}, {"of": "a hybrid functional", "report": ["VASP repeated HSE06 on the ground state's structure, at the same band edges, and found a gap of 2.08 eV. It ran on a coarse k-mesh. Its gap is corrected by the change in our DFT code's from that mesh to a finer one, which is +0.04 eV and is included in that figure.", "Moments in HSE06: Ag 0.53 (0.47 before) μB, with a net moment of 0.00 μB per formula unit."], "run_times": {"this_calculation": ["Our DFT code, HSE06 single point with band energies (22 atoms, 3 k-points, bands at 3 k-points, spin-polarised): 26 s on 16 vCPUs (AMD EPYC)."]}}], "notes_on_the_results": {"notes": ["The gap with spin–orbit coupling is HSE06's, less the 0.04 eV that the coupling takes from the gap in r²SCAN on this structure."]}, "run_times": {"this_property": ["Our DFT code, HSE06 single point with band energies (22 atoms, 24 k-points, bands at 8 k-points, spin-polarised): 87 s on 16 vCPUs (AMD EPYC)."]}}